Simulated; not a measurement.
{"formula": "Sr3Zn2Ga", "space_group": "P4/mmm", "property": "optical response and colour of a metal", "method": {"name": "r²SCAN", "program": "dft", "known_error": "In our tests on 21 metals, its reflectance near 633 nm missed the measured one by 4 percentage points in the median, but by 19 to 28 in copper, TiN and AuAl₂, and in an earlier test by 38 in VN."}, "notes": ["The spectrum is that of independent particles, without local fields or spin–orbit coupling. The free electrons' damping isn't calculated, but taken as 0.1 eV. The transitions between bands are smeared by 0.1 eV, and their lifetimes, which would smooth peaks and dips, are left out.", "A reflectance is a flat surface's at normal incidence, and the colour is that of its mirror reflection in daylight. They and ε are means over polarisations. The film is free-standing and has that mean ε, and the sunlight is AM1.5G. The sphere is far smaller than the wavelength, and a value for a range is a mean over photon energy.", "The lowest plasmon is taken as the first energy at which ε₁ rises through zero with an ε₂ under 2, or under 5 if that zero is sharp. The strongest peak of energy loss can lie far higher. Over 8 eV ε₁ often grazes zero, so the plasmon can be many eV wide, and another zero could have counted. Its energy hasn't been tested against measurement."], "structure": {"cell": {"a": 3.888, "c": 11.628}, "sites": [["Sr", "1a", 0, 0, 0], ["Sr", "2g", 0, 0, 0.3352], ["Zn", "2h", 0.5, 0.5, 0.1694], ["Ga", "1d", 0.5, 0.5, 0.5]], "relaxed_in": "r²SCAN", "starting_structure": "a calculated one from the Alexandria database"}, "values": {"unscreened_plasma_energy_of_free_electrons_eV": 4.58, "least_unscreened_plasma_energy_over_polarisations_eV": 4.07, "polarisation_of_plasmon_and_onset": "across c", "lowest_plasmon_eV": 10.39, "interband_onset_eV": null, "reflectance_percent": {"450 nm": 63, "550 nm": 62, "633 nm": 63, "650 nm": 63}, "permittivity_at_633_nm": {"ε1": -8.3, "ε2": 12}, "interband_ε2": {"0.5 eV": 77, "0.75 eV": 41, "1 eV": 24, "1.25 eV": 14, "1.5 eV": 12, "2 eV": 11, "3 eV": 3.9, "5 eV": 4.7}, "plasmonic_quality_−ε1/ε2_at_633_nm": 0.7, "colour_CIELAB": {"L*": 83, "a*": 1, "b*": 0, "C*": 1}, "sunlight_absorbed_by_an_opaque_piece_percent": 32, "daylight_through_a_10_nm_film_percent": 38, "width_of_hyperbolic_range_eV": 0.0, "absorption_of_a_small_sphere_in_water_um2_per_um3": {"400 to 700 nm": 34, "700 to 1350 nm": 6.7}, "mean_interband_ε2_from_800_to_2500_nm": 30}, "ground_state": {"method": "r²SCAN", "program": "dft", "energy_above_hull_meV_per_atom": 60, "magnetic_order": "none"}, "notes_on_the_results": {"notes": ["The free electrons' plasma energy is 4.58 eV (4.8 across c and 4.1 along c). The plasmon is given for light polarised across c, where the crystal conducts best. With the transitions between bands, the lowest plasmon lies at 10.39 eV, where that polarisation's ε₁ rises through zero and ε₂, with the free electrons' part, is 0.51.", "Up to 8 eV, the mean ε₂ of the transitions between bands has a local peak of 4.7 at 5.0 eV. For light polarised across c, the ε₂ of the transitions between bands is already over 1 at 0.3 eV, the lowest energy that is looked at, so no onset is given. A clear window, in which it stays under 1 just above the plasmon, is looked for only where the plasmon lies under 5 eV.", "Between 0.5 and 5 eV, a small sphere of it in water absorbs with its most prominent peak at 3.32 eV, where its cross-section for each volume is 93 μm² per μm³ and ε is −3.0 + 3.3i for the polarisation that absorbs most. The sphere's plasmon needs ε₁ near −3.5 and a small ε₂."]}, "run_times": {"this_property": ["r²SCAN single point with independent-particle optics (6 atoms, 324 k-points, 162-point k-mesh for the optics, 100 bands, k·p interpolation between the k-points): 66 s on 4 vCPUs (AMD EPYC)."]}}